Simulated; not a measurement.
{"subject": "A step of wet etching: the Si–N bond of Si(NH₂)₂F–NHSiH₃, attacked in water by HF₂⁻ with NH₄⁺, with 3 further water molecules", "context": "The cluster is a free molecule that stands for one site of silicon nitride, with no lattice to hold it. The etchant is met in buffered HF. Clusters and etchants are crossed systematically, so this needn't be a workable etch, and one step's rate isn't a film's etch rate.", "cluster_smiles": "N[Si:1](N)(F)[NH:2][SiH3]", "etchant_smiles": "[F-:3].F.[NH4+]", "numbered_atoms": "1 is the centre, 2 leaves it, and 3 or an atom like it attacks. Protons on N, O, S and halogens are free to move, so the names are of the starting forms.", "total_charge": 0, "method": {"search": "A learned potential (OrbMol-v2), with a correction for the solvent that we fitted to DFT, searched at random for the complexes, intermediates and saddles, with protons passing directly or by way of the other molecules. It kept only paths on which the named etchant breaks the named bond, though a water may bind the centre too, and which leave the cluster's other bonds whole. So an attack by another of the molecules, on another bond or on a capping group may be faster. Most of that search ran on a quicker network that we taught to copy the potential, which then refined the lowest. All structures are closed shells, so no path by way of radicals, or of the solid's own electrons and holes, was searched.", "structures_and_vibrations": "B3LYP-D4 in PySCF, in a C-PCM continuum of water with SMD's radii (but at least 2 Å for metals), then converged the lowest candidates, followed each saddle downhill to both its ends by relaxations in short steps, and gave the vibrations, by differences of its forces. Its basis is def2-SVP on H to F, and def2-TZVP on heavier atoms without the main groups' f functions, with diffuse functions on N, chalcogens and halogens. Every structure, vibration and energy here is from DFT or beyond. ", "energies": "Final energies are single points by PySCF, in the def2-TZVPD basis with density fitting, in SMD's continuum of water at 25 °C, with SMD18's radii for Br and I and at least 2 Å for each metal. Elements past Kr have def2's scalar-relativistic core potentials, and there is no other relativity, no spin–orbit coupling and no counterpoise correction. The second continuum is C-PCM, with 1.2 times the van der Waals radii (1.32 Å for H, and at least 2.4 Å for metals) and no surface tensions. The values in a vacuum are on the same structures. There most ions with two or more negative charges don't bind their last electrons, which only the basis holds in. CCSD(T) is a composite estimate of its basis limit in a vacuum, with ωB97M-V's solvation energy added: Hartree–Fock in quadruple zeta, MP2's correlation extrapolated from triple and quadruple zeta (both by PySCF), and Psi4's DLPNO-CCSD(T) less its local MP2 in triple zeta, with its normal cut-offs, but for a tight one on pairs and looser ones on triples. The bases are jun-cc-pV(n+d)Z for H, B to F and Al to Cl, cc-pwCVnZ for the d block, and aug-cc-pwCVnZ less its highest diffuse shell for the heavier p block, with core potentials from Cu on. The d block's outer cores and the heavier p block's d shells are correlated, and other cores are frozen. On 14 small reactions of ours, the local approximation was 0.014 eV (0.6% of their mean size) from canonical CCSD(T) on average, and at most 0.04 eV (3%), and bound every complex a little too weakly.", "charges_and_bond_orders": "Charges, Wiberg's bond orders (both in intrinsic atomic orbitals) and frontier levels are ωB97M-V's in SMD. Atoms are numbered by their lines in that point's own structure, and angles are in degrees.", "free_energies": "A free energy adds to each method's energy the zero-point and thermal terms of a rigid rotor and harmonic oscillator, with Grimme's free-rotor entropy for soft modes, at 1 mol/L. Each state is the lowest arrangement that was found for it, with no symmetry number or entropy of conformers, so values are for one bond. Changes of conformer and of hydrogen bonds, the moves of protons away from an intermediate's centre or within the reactants' and products' complexes, and a metal's uptake of water are all taken to be fast.", "barriers_and_rates": "The barrier is the largest rise in free energy along the path, from the separate reactants, their complex, or any intermediate that is reached before that rise's top. B3LYP-D4, with estimated thermal terms, judges which minima off the path are so reached. But where such a minimum seemed deep enough to raise the barrier, and its way in lay within about 30 kJ/mol of that top, ωB97M-V at 25 °C settles it for all methods. Every method's barrier is along the path that is lowest by ωB97M-V, which needn't be its own lowest. Rates are Eyring's, with no tunnelling or recrossing. The continuum is that of pure water at 25 °C at every temperature, which is a rough stand-in for a hot or concentrated bath, and its own entropy is counted in the energy. Bringing molecules together costs a gas's entropy here, so a barrier from the separate reactants probably grows too fast with temperature, by roughly 15 kJ/mol in 100 K, and these rates give no reliable activation energy."}, "known_errors": "These calculations missed their check against measurements, in every method. On 31 measured rates of molecules in water, ωB97M-V's barriers are 13 kJ/mol (17%) off on average, which is over a hundredfold in rate. It orders 49 of 53 clearly different pairs of molecules' rates rightly, but its differences are about as far off as the measured ones are large. Against 19 etch rates of Si, Ge and their compounds, each taken as one site's barrier, it's 27 kJ/mol (30%) off, and orders only 16 of 21 clear pairs rightly, so it doesn't predict selectivities. Its 22 activation energies are 30 kJ/mol (51%) too low on average. No molecule tested an oxidation, fluoride's attack on Si, or any bond of Si or Ge but Si–O, and nothing tested HfO₂, ZrO₂, a low-k film or any III–V compound but AlN. For Si–N bonds, ωB97M-V's barriers are 38 kJ/mol (40%) too low on average against six etch rates of silicon nitride, and they wrongly make it faster than silica in dilute HF. In our own tests, three new searches in place of the one, with an earlier and less thorough way of following them up, moved 102 barriers by 4 kJ/mol (6%) on average, 13 of them by over 10, and by at most 26. Converging and vibrating the structures again in a triple-zeta basis on every atom moved 21 smaller cases' barriers by 1.2 kJ/mol (1.4%) on average, and by at most 4. The forces leave out the grid's response. Adding it, on a finer grid, moved 34 structures' free energies by 0.3 kJ/mol on average (0.4% of a typical barrier), and by at most 3.", "separate_reactants": {"about": "The zero of every level is the cluster alone at 1 mol/L, and the etchant together with its waters at 1 mol/L, each in the continuum. That leaves out the coming together of HF₂⁻ and NH₄⁺ from a dilute bath, whose free energy is +11 kJ/mol by ωB97M-V at 1 mol/L, from three waters round each.", "cluster": {"centre": "Si2", "centre's_charge": 1.85, "centre's_neighbours": [{"atoms": "Si2–N5", "group": "NH(Si), which leaves", "length_ang": 1.715, "bond_order": 0.76, "charge": -1.21, "hydrogen_bonds_accepted": 0}, {"atoms": "Si2–N1", "group": "NH₂", "length_ang": 1.704, "bond_order": 0.82, "charge": -1.06, "hydrogen_bonds_accepted": 0, "angle_from_the_leaving_atom": 121}, {"atoms": "Si2–N3", "group": "NH₂", "length_ang": 1.691, "bond_order": 0.86, "charge": -1.05, "hydrogen_bonds_accepted": 0, "angle_from_the_leaving_atom": 106}, {"atoms": "Si2–F4", "group": "F", "length_ang": 1.635, "bond_order": 0.59, "charge": -0.6, "hydrogen_bonds_accepted": 0, "angle_from_the_leaving_atom": 104}], "highest_filled_eV": -9.524, "lowest_empty_eV": 0.815}, "etchant_with_its_waters": {"molecules": "HF₂⁻ + NH₄⁺ + 3 H₂O", "highest_filled_eV": -11.541}}, "mechanism": "associative: the centre takes a new group, and the bond breaks afterwards", "lowest_path_found": [{"point": "the reactants' complex", "molecules": "Si₂H₉N₃F⁺ + 2 F⁻ + NH₄⁺ + 3 H₂O", "free_energy_at_25_C_kJ_per_mol": {"ωB97M-V": 23.8, "PBE0-D3(BJ)": 17.8, "r²SCAN-D4": 12.7, "LC-ωPBE-D3(BJ)": 19.9, "ωB97M-V in C-PCM": 34.7}, "energy_without_thermal_terms_by_ωB97M-V_kJ_per_mol": -48.6, "centre": "Si2", "centre's_charge": 1.88, "centre's_neighbours": [{"atoms": "Si2–N5", "group": "NH(Si), which leaves", "length_ang": 1.677, "bond_order": 0.88, "charge": -1.21, "hydrogen_bonds_accepted": 0}, {"atoms": "Si2–N1", "group": "NH₂", "length_ang": 1.676, "bond_order": 0.89, "charge": -1.05, "hydrogen_bonds_accepted": 0, "angle_from_the_leaving_atom": 113}, {"atoms": "Si2–N3", "group": "NH₃", "length_ang": 1.806, "bond_order": 0.59, "charge": -0.83, "hydrogen_bonds_accepted": 0, "angle_from_the_leaving_atom": 106}, {"atoms": "Si2–F4", "group": "F", "length_ang": 1.617, "bond_order": 0.62, "charge": -0.58, "hydrogen_bonds_accepted": 0, "angle_from_the_leaving_atom": 115}]}, {"point": "saddle 1", "what": "Between the two ends of its descents, Si2–F8 forms.", "unstable_mode_per_cm": "114i", "that_mode_mostly_changes": ["Si2–F8"], "free_energy_at_25_C_kJ_per_mol": {"ωB97M-V": 23.5, "PBE0-D3(BJ)": 25.7, "r²SCAN-D4": 18.4, "LC-ωPBE-D3(BJ)": 21.9, "ωB97M-V in C-PCM": 37.6}, "energy_without_thermal_terms_by_ωB97M-V_kJ_per_mol": -44.6, "note": "By ωB97M-V, with the thermal terms, it lies under a neighbouring minimum, and so is no barrier from that side.", "centre": "Si2", "centre's_charge": 1.86, "centre's_neighbours": [{"atoms": "Si2–N5", "group": "NH(Si), which leaves", "length_ang": 1.692, "bond_order": 0.82, "charge": -1.2, "hydrogen_bonds_accepted": 0}, {"atoms": "Si2–N1", "group": "NH₂", "length_ang": 1.679, "bond_order": 0.9, "charge": -1.04, "hydrogen_bonds_accepted": 0, "angle_from_the_leaving_atom": 124}, {"atoms": "Si2–N3", "group": "NH₃", "length_ang": 1.829, "bond_order": 0.56, "charge": -0.81, "hydrogen_bonds_accepted": 0, "angle_from_the_leaving_atom": 112}, {"atoms": "Si2–F4", "group": "F", "length_ang": 1.64, "bond_order": 0.58, "charge": -0.61, "hydrogen_bonds_accepted": 0, "angle_from_the_leaving_atom": 104}, {"atoms": "Si2–F8", "group": "F", "length_ang": 2.455, "bond_order": 0.12, "charge": -0.65, "hydrogen_bonds_accepted": 3, "angle_from_the_leaving_atom": 82}]}, {"point": "intermediate 1", "what": "an adduct", "molecules": "Si₂H₉N₃F₂ + F⁻ + NH₄⁺ + 3 H₂O", "free_energy_at_25_C_kJ_per_mol": {"ωB97M-V": -28.7, "PBE0-D3(BJ)": -27.2, "r²SCAN-D4": -36.9, "LC-ωPBE-D3(BJ)": -27.3, "ωB97M-V in C-PCM": -15.9}, "energy_without_thermal_terms_by_ωB97M-V_kJ_per_mol": -116.7, "centre": "Si2", "centre's_charge": 1.85, "centre's_neighbours": [{"atoms": "Si2–N5", "group": "NH(Si), which leaves", "length_ang": 1.719, "bond_order": 0.79, "charge": -1.18, "hydrogen_bonds_accepted": 0}, {"atoms": "Si2–N1", "group": "NH₂", "length_ang": 1.73, "bond_order": 0.79, "charge": -1.01, "hydrogen_bonds_accepted": 1, "angle_from_the_leaving_atom": 129}, {"atoms": "Si2–N3", "group": "NH₃", "length_ang": 1.872, "bond_order": 0.52, "charge": -0.79, "hydrogen_bonds_accepted": 0, "angle_from_the_leaving_atom": 113}, {"atoms": "Si2–F4", "group": "F", "length_ang": 1.736, "bond_order": 0.45, "charge": -0.63, "hydrogen_bonds_accepted": 1, "angle_from_the_leaving_atom": 92}, {"atoms": "Si2–F7", "group": "F", "length_ang": 1.73, "bond_order": 0.47, "charge": -0.64, "hydrogen_bonds_accepted": 1, "angle_from_the_leaving_atom": 93}]}, {"point": "saddle 2", "what": "Between the two ends of its descents, H13 moves from N9 to N1.", "unstable_mode_per_cm": "1063i", "that_mode_mostly_changes": ["N9–H13", "N1–H13"], "free_energy_at_25_C_kJ_per_mol": {"ωB97M-V": -8.9, "PBE0-D3(BJ)": -14.3, "r²SCAN-D4": -24.4, "LC-ωPBE-D3(BJ)": -13.9, "ωB97M-V in C-PCM": 6.5}, "energy_without_thermal_terms_by_ωB97M-V_kJ_per_mol": -76.2, "centre": "Si2", "centre's_charge": 1.88, "centre's_neighbours": [{"atoms": "Si2–N5", "group": "NH(Si), which leaves", "length_ang": 1.709, "bond_order": 0.83, "charge": -1.17, "hydrogen_bonds_accepted": 0}, {"atoms": "Si2–N1", "group": "NH₃", "length_ang": 1.788, "bond_order": 0.65, "charge": -0.89, "hydrogen_bonds_accepted": 0, "angle_from_the_leaving_atom": 122}, {"atoms": "Si2–N3", "group": "NH₃", "length_ang": 1.848, "bond_order": 0.56, "charge": -0.8, "hydrogen_bonds_accepted": 0, "angle_from_the_leaving_atom": 122}, {"atoms": "Si2–F4", "group": "F", "length_ang": 1.728, "bond_order": 0.46, "charge": -0.62, "hydrogen_bonds_accepted": 1, "angle_from_the_leaving_atom": 91}, {"atoms": "Si2–F8", "group": "F", "length_ang": 1.712, "bond_order": 0.49, "charge": -0.63, "hydrogen_bonds_accepted": 1, "angle_from_the_leaving_atom": 93}], "other_changing_bonds": [{"atoms": "N1–H13", "length_ang": 1.286, "bond_order": 0.44}, {"atoms": "N9–H13", "length_ang": 1.319, "bond_order": 0.42}]}, {"point": "intermediate 2", "what": "an adduct", "molecules": "Si₂H₁₀N₃F₂⁺ + F⁻ + NH₃ + 3 H₂O", "free_energy_at_25_C_kJ_per_mol": {"ωB97M-V": -23.1, "PBE0-D3(BJ)": -24.2, "r²SCAN-D4": -30.8, "LC-ωPBE-D3(BJ)": -24.8, "ωB97M-V in C-PCM": -9.0}, "energy_without_thermal_terms_by_ωB97M-V_kJ_per_mol": -90.4, "centre": "Si2", "centre's_charge": 1.9, "centre's_neighbours": [{"atoms": "Si2–N5", "group": "NH(Si), which leaves", "length_ang": 1.703, "bond_order": 0.85, "charge": -1.17, "hydrogen_bonds_accepted": 0}, {"atoms": "Si2–N1", "group": "NH₃", "length_ang": 1.854, "bond_order": 0.55, "charge": -0.79, "hydrogen_bonds_accepted": 0, "angle_from_the_leaving_atom": 122}, {"atoms": "Si2–N3", "group": "NH₃", "length_ang": 1.827, "bond_order": 0.59, "charge": -0.81, "hydrogen_bonds_accepted": 0, "angle_from_the_leaving_atom": 122}, {"atoms": "Si2–F4", "group": "F", "length_ang": 1.69, "bond_order": 0.52, "charge": -0.64, "hydrogen_bonds_accepted": 0, "angle_from_the_leaving_atom": 95}, {"atoms": "Si2–F7", "group": "F", "length_ang": 1.716, "bond_order": 0.47, "charge": -0.62, "hydrogen_bonds_accepted": 1, "angle_from_the_leaving_atom": 92}], "imaginary_modes_counted_as_real_per_cm": ["66i"]}, {"point": "saddle 3", "what": "Between the two ends of its descents, Si2–O10 forms.", "unstable_mode_per_cm": "82i", "that_mode_mostly_changes": ["Si2–O10"], "free_energy_at_25_C_kJ_per_mol": {"ωB97M-V": -8.8, "PBE0-D3(BJ)": -1.8, "r²SCAN-D4": -13.0, "LC-ωPBE-D3(BJ)": -6.7, "ωB97M-V in C-PCM": 3.1}, "energy_without_thermal_terms_by_ωB97M-V_kJ_per_mol": -77.5, "centre": "Si2", "centre's_charge": 1.89, "centre's_neighbours": [{"atoms": "Si2–N5", "group": "NH(Si), which leaves", "length_ang": 1.713, "bond_order": 0.77, "charge": -1.2, "hydrogen_bonds_accepted": 0}, {"atoms": "Si2–N1", "group": "NH₃", "length_ang": 1.9, "bond_order": 0.51, "charge": -0.76, "hydrogen_bonds_accepted": 0, "angle_from_the_leaving_atom": 105}, {"atoms": "Si2–N3", "group": "NH₃", "length_ang": 1.858, "bond_order": 0.56, "charge": -0.79, "hydrogen_bonds_accepted": 0, "angle_from_the_leaving_atom": 107}, {"atoms": "Si2–F4", "group": "F", "length_ang": 1.667, "bond_order": 0.55, "charge": -0.62, "hydrogen_bonds_accepted": 0, "angle_from_the_leaving_atom": 101}, {"atoms": "Si2–F7", "group": "F", "length_ang": 1.683, "bond_order": 0.51, "charge": -0.61, "hydrogen_bonds_accepted": 1, "angle_from_the_leaving_atom": 99}, {"atoms": "Si2–O10", "group": "OH₂", "length_ang": 2.803, "bond_order": 0.09, "charge": -0.81, "hydrogen_bonds_accepted": 0, "angle_from_the_leaving_atom": 175}], "other_imaginary_modes_counted_as_real_per_cm": ["34i"]}, {"point": "intermediate 3", "what": "an adduct", "molecules": "Si₂H₁₂N₃OF₂⁺ + F⁻ + NH₃ + 2 H₂O", "free_energy_at_25_C_kJ_per_mol": {"ωB97M-V": -51.1, "PBE0-D3(BJ)": -46.9, "r²SCAN-D4": -61.5, "LC-ωPBE-D3(BJ)": -53.0, "ωB97M-V in C-PCM": -45.5}, "energy_without_thermal_terms_by_ωB97M-V_kJ_per_mol": -124.8, "centre": "Si2", "centre's_charge": 1.85, "centre's_neighbours": [{"atoms": "Si2–N5", "group": "NH(Si), which leaves", "length_ang": 1.778, "bond_order": 0.66, "charge": -1.2, "hydrogen_bonds_accepted": 0}, {"atoms": "Si2–N1", "group": "NH₃", "length_ang": 1.955, "bond_order": 0.44, "charge": -0.75, "hydrogen_bonds_accepted": 0, "angle_from_the_leaving_atom": 92}, {"atoms": "Si2–N3", "group": "NH₃", "length_ang": 1.943, "bond_order": 0.46, "charge": -0.76, "hydrogen_bonds_accepted": 0, "angle_from_the_leaving_atom": 95}, {"atoms": "Si2–F4", "group": "F", "length_ang": 1.69, "bond_order": 0.51, "charge": -0.65, "hydrogen_bonds_accepted": 0, "angle_from_the_leaving_atom": 93}, {"atoms": "Si2–F7", "group": "F", "length_ang": 1.703, "bond_order": 0.48, "charge": -0.62, "hydrogen_bonds_accepted": 1, "angle_from_the_leaving_atom": 91}, {"atoms": "Si2–O10", "group": "OH₂", "length_ang": 1.829, "bond_order": 0.47, "charge": -0.75, "hydrogen_bonds_accepted": 0, "angle_from_the_leaving_atom": 179}], "imaginary_modes_counted_as_real_per_cm": ["49i"]}, {"point": "saddle 4", "what": "Between the two ends of its descents, H28 moves from O11 to N9.", "unstable_mode_per_cm": "540i", "that_mode_mostly_changes": ["N9–H28", "O11–H28"], "free_energy_at_25_C_kJ_per_mol": {"ωB97M-V": -48.5, "PBE0-D3(BJ)": -44.1, "r²SCAN-D4": -61.6, "LC-ωPBE-D3(BJ)": -50.9, "ωB97M-V in C-PCM": -43.4}, "energy_without_thermal_terms_by_ωB97M-V_kJ_per_mol": -121.0, "centre": "Si2", "centre's_charge": 1.85, "centre's_neighbours": [{"atoms": "Si2–N5", "group": "NH(Si), which leaves", "length_ang": 1.784, "bond_order": 0.66, "charge": -1.2, "hydrogen_bonds_accepted": 0}, {"atoms": "Si2–N1", "group": "NH₃", "length_ang": 1.948, "bond_order": 0.46, "charge": -0.75, "hydrogen_bonds_accepted": 0, "angle_from_the_leaving_atom": 93}, {"atoms": "Si2–N3", "group": "NH₃", "length_ang": 1.959, "bond_order": 0.44, "charge": -0.75, "hydrogen_bonds_accepted": 0, "angle_from_the_leaving_atom": 92}, {"atoms": "Si2–F4", "group": "F", "length_ang": 1.696, "bond_order": 0.5, "charge": -0.65, "hydrogen_bonds_accepted": 0, "angle_from_the_leaving_atom": 93}, {"atoms": "Si2–F8", "group": "F", "length_ang": 1.704, "bond_order": 0.48, "charge": -0.64, "hydrogen_bonds_accepted": 0, "angle_from_the_leaving_atom": 91}, {"atoms": "Si2–O11", "group": "OH₂", "length_ang": 1.809, "bond_order": 0.5, "charge": -0.79, "hydrogen_bonds_accepted": 0, "angle_from_the_leaving_atom": 178}], "other_changing_bonds": [{"atoms": "N9–H28", "length_ang": 1.36, "bond_order": 0.37}, {"atoms": "O11–H28", "length_ang": 1.153, "bond_order": 0.48}]}, {"point": "intermediate 4", "what": "an adduct", "molecules": "Si₂H₁₁N₃OF₂ + F⁻ + NH₄⁺ + 2 H₂O", "free_energy_at_25_C_kJ_per_mol": {"ωB97M-V": -68.1, "PBE0-D3(BJ)": -62.6, "r²SCAN-D4": -75.8, "LC-ωPBE-D3(BJ)": -71.2, "ωB97M-V in C-PCM": -55.3}, "energy_without_thermal_terms_by_ωB97M-V_kJ_per_mol": -153.2, "centre": "Si2", "centre's_charge": 1.84, "centre's_neighbours": [{"atoms": "Si2–N5", "group": "NH(Si), which leaves", "length_ang": 1.806, "bond_order": 0.62, "charge": -1.18, "hydrogen_bonds_accepted": 1}, {"atoms": "Si2–N1", "group": "NH₃", "length_ang": 1.946, "bond_order": 0.45, "charge": -0.75, "hydrogen_bonds_accepted": 0, "angle_from_the_leaving_atom": 94}, {"atoms": "Si2–N3", "group": "NH₃", "length_ang": 1.975, "bond_order": 0.43, "charge": -0.75, "hydrogen_bonds_accepted": 0, "angle_from_the_leaving_atom": 93}, {"atoms": "Si2–F4", "group": "F", "length_ang": 1.727, "bond_order": 0.49, "charge": -0.65, "hydrogen_bonds_accepted": 0, "angle_from_the_leaving_atom": 178}, {"atoms": "Si2–F7", "group": "F", "length_ang": 1.721, "bond_order": 0.48, "charge": -0.64, "hydrogen_bonds_accepted": 0, "angle_from_the_leaving_atom": 90}, {"atoms": "Si2–O10", "group": "OH", "length_ang": 1.743, "bond_order": 0.58, "charge": -0.91, "hydrogen_bonds_accepted": 1, "angle_from_the_leaving_atom": 91}], "imaginary_modes_counted_as_real_per_cm": ["25i", "13i"]}, {"point": "saddle 5", "what": "Between the two ends of its descents, H30 moves from O12 to N5.", "unstable_mode_per_cm": "968i", "that_mode_mostly_changes": ["O12–H30", "N5–H30"], "free_energy_at_25_C_kJ_per_mol": {"ωB97M-V": -24.3, "PBE0-D3(BJ)": -28.1, "r²SCAN-D4": -42.9, "LC-ωPBE-D3(BJ)": -32.0, "ωB97M-V in C-PCM": -19.8}, "energy_without_thermal_terms_by_ωB97M-V_kJ_per_mol": -107.1, "centre": "Si2", "centre's_charge": 1.85, "centre's_neighbours": [{"atoms": "Si2–N5", "group": "NH₂(Si), which leaves", "length_ang": 1.877, "bond_order": 0.53, "charge": -1.05, "hydrogen_bonds_accepted": 0}, {"atoms": "Si2–N1", "group": "NH₃", "length_ang": 1.948, "bond_order": 0.46, "charge": -0.76, "hydrogen_bonds_accepted": 0, "angle_from_the_leaving_atom": 93}, {"atoms": "Si2–N3", "group": "NH₃", "length_ang": 1.943, "bond_order": 0.46, "charge": -0.77, "hydrogen_bonds_accepted": 0, "angle_from_the_leaving_atom": 93}, {"atoms": "Si2–F4", "group": "F", "length_ang": 1.709, "bond_order": 0.49, "charge": -0.65, "hydrogen_bonds_accepted": 0, "angle_from_the_leaving_atom": 89}, {"atoms": "Si2–F7", "group": "F", "length_ang": 1.715, "bond_order": 0.5, "charge": -0.65, "hydrogen_bonds_accepted": 0, "angle_from_the_leaving_atom": 179}, {"atoms": "Si2–O10", "group": "OH", "length_ang": 1.727, "bond_order": 0.6, "charge": -0.94, "hydrogen_bonds_accepted": 0, "angle_from_the_leaving_atom": 88}], "other_changing_bonds": [{"atoms": "N5–H30", "length_ang": 1.241, "bond_order": 0.48}, {"atoms": "O12–H30", "length_ang": 1.287, "bond_order": 0.37}]}, {"point": "intermediate 5", "what": "an adduct", "molecules": "Si₂H₁₂N₃OF₂⁺ + F⁻ + NH₃ + 2 H₂O", "free_energy_at_25_C_kJ_per_mol": {"ωB97M-V": -57.6, "PBE0-D3(BJ)": -52.8, "r²SCAN-D4": -64.6, "LC-ωPBE-D3(BJ)": -60.7, "ωB97M-V in C-PCM": -50.2}, "energy_without_thermal_terms_by_ωB97M-V_kJ_per_mol": -143.9, "centre": "Si2", "centre's_charge": 1.86, "centre's_neighbours": [{"atoms": "Si2–N5", "group": "NH₂(Si), which leaves", "length_ang": 1.954, "bond_order": 0.46, "charge": -0.95, "hydrogen_bonds_accepted": 0}, {"atoms": "Si2–N1", "group": "NH₃", "length_ang": 1.924, "bond_order": 0.48, "charge": -0.77, "hydrogen_bonds_accepted": 0, "angle_from_the_leaving_atom": 91}, {"atoms": "Si2–N3", "group": "NH₃", "length_ang": 1.953, "bond_order": 0.45, "charge": -0.75, "hydrogen_bonds_accepted": 0, "angle_from_the_leaving_atom": 90}, {"atoms": "Si2–F4", "group": "F", "length_ang": 1.713, "bond_order": 0.49, "charge": -0.63, "hydrogen_bonds_accepted": 0, "angle_from_the_leaving_atom": 86}, {"atoms": "Si2–F7", "group": "F", "length_ang": 1.69, "bond_order": 0.52, "charge": -0.64, "hydrogen_bonds_accepted": 0, "angle_from_the_leaving_atom": 176}, {"atoms": "Si2–O10", "group": "OH", "length_ang": 1.696, "bond_order": 0.64, "charge": -0.94, "hydrogen_bonds_accepted": 1, "angle_from_the_leaving_atom": 88}]}, {"point": "saddle 6", "what": "Between the two ends of its descents, Si2–N5 breaks.", "unstable_mode_per_cm": "85i", "that_mode_mostly_changes": ["Si2–N5"], "free_energy_at_25_C_kJ_per_mol": {"ωB97M-V": -29.3, "PBE0-D3(BJ)": -24.1, "r²SCAN-D4": -38.7, "LC-ωPBE-D3(BJ)": -26.7, "ωB97M-V in C-PCM": -20.9}, "energy_without_thermal_terms_by_ωB97M-V_kJ_per_mol": -103.3, "centre": "Si2", "centre's_charge": 1.93, "centre's_neighbours": [{"atoms": "Si2–N5", "group": "NH₂(Si), which leaves", "length_ang": 3.191, "bond_order": 0.05, "charge": -1.04, "hydrogen_bonds_accepted": 0}, {"atoms": "Si2–N1", "group": "NH₃", "length_ang": 1.882, "bond_order": 0.52, "charge": -0.79, "hydrogen_bonds_accepted": 0, "angle_from_the_leaving_atom": 68}, {"atoms": "Si2–N3", "group": "NH₃", "length_ang": 1.916, "bond_order": 0.49, "charge": -0.77, "hydrogen_bonds_accepted": 0, "angle_from_the_leaving_atom": 75}, {"atoms": "Si2–F4", "group": "F", "length_ang": 1.67, "bond_order": 0.56, "charge": -0.62, "hydrogen_bonds_accepted": 0, "angle_from_the_leaving_atom": 89}, {"atoms": "Si2–F7", "group": "F", "length_ang": 1.648, "bond_order": 0.59, "charge": -0.59, "hydrogen_bonds_accepted": 0, "angle_from_the_leaving_atom": 74}, {"atoms": "Si2–O10", "group": "OH", "length_ang": 1.628, "bond_order": 0.78, "charge": -0.94, "hydrogen_bonds_accepted": 1, "angle_from_the_leaving_atom": 167}]}, {"point": "the products' complex", "molecules": "SiH₇N₂OF₃ + SiH₅N + NH₃ + 2 H₂O", "free_energy_at_25_C_kJ_per_mol": {"ωB97M-V": -104.6, "PBE0-D3(BJ)": -91.7, "r²SCAN-D4": -109.5, "LC-ωPBE-D3(BJ)": -97.6, "ωB97M-V in C-PCM": -94.8}, "energy_without_thermal_terms_by_ωB97M-V_kJ_per_mol": -183.2, "centre": "Si2", "centre's_charge": 1.91, "centre's_neighbours": [{"atoms": "Si2–N5", "group": "NH₂(Si), which leaves", "length_ang": 3.946, "bond_order": 0, "charge": -1.01, "hydrogen_bonds_accepted": 1}, {"atoms": "Si2–N1", "group": "NH₃", "length_ang": 1.977, "bond_order": 0.43, "charge": -0.76, "hydrogen_bonds_accepted": 0}, {"atoms": "Si2–N3", "group": "NH₃", "length_ang": 1.955, "bond_order": 0.44, "charge": -0.76, "hydrogen_bonds_accepted": 0}, {"atoms": "Si2–F4", "group": "F", "length_ang": 1.699, "bond_order": 0.5, "charge": -0.65, "hydrogen_bonds_accepted": 0}, {"atoms": "Si2–F7", "group": "F", "length_ang": 1.721, "bond_order": 0.47, "charge": -0.63, "hydrogen_bonds_accepted": 1}, {"atoms": "Si2–F8", "group": "F", "length_ang": 1.688, "bond_order": 0.53, "charge": -0.64, "hydrogen_bonds_accepted": 0}, {"atoms": "Si2–O10", "group": "OH", "length_ang": 1.705, "bond_order": 0.65, "charge": -0.92, "hydrogen_bonds_accepted": 1}]}], "another_path": {"mechanism": "associative: the centre takes a new group, and the bond breaks afterwards", "points": ["the reactants' complex", "saddle 1", "intermediate 1", "saddle 2", "intermediate 2", {"point": "saddle 7", "what": "Between the two ends of its descents, Si2–F7 forms.", "unstable_mode_per_cm": "96i", "that_mode_mostly_changes": ["Si2–F7"], "free_energy_at_25_C_kJ_per_mol": {"ωB97M-V": -13.9, "PBE0-D3(BJ)": -5.0, "r²SCAN-D4": -17.2, "LC-ωPBE-D3(BJ)": -11.6, "ωB97M-V in C-PCM": -1.9}, "energy_without_thermal_terms_by_ωB97M-V_kJ_per_mol": -78.8, "centre": "Si2", "centre's_charge": 1.9, "centre's_neighbours": [{"atoms": "Si2–N5", "group": "NH(Si), which leaves", "length_ang": 1.715, "bond_order": 0.77, "charge": -1.2, "hydrogen_bonds_accepted": 0}, {"atoms": "Si2–N1", "group": "NH₃", "length_ang": 1.861, "bond_order": 0.55, "charge": -0.78, "hydrogen_bonds_accepted": 0, "angle_from_the_leaving_atom": 110}, {"atoms": "Si2–N3", "group": "NH₃", "length_ang": 1.887, "bond_order": 0.51, "charge": -0.76, "hydrogen_bonds_accepted": 0, "angle_from_the_leaving_atom": 107}, {"atoms": "Si2–F4", "group": "F", "length_ang": 1.674, "bond_order": 0.54, "charge": -0.63, "hydrogen_bonds_accepted": 0, "angle_from_the_leaving_atom": 99}, {"atoms": "Si2–F7", "group": "F", "length_ang": 2.657, "bond_order": 0.09, "charge": -0.66, "hydrogen_bonds_accepted": 3, "angle_from_the_leaving_atom": 177}, {"atoms": "Si2–F8", "group": "F", "length_ang": 1.682, "bond_order": 0.52, "charge": -0.63, "hydrogen_bonds_accepted": 0, "angle_from_the_leaving_atom": 96}]}, {"point": "intermediate 6", "what": "an adduct", "molecules": "Si₂H₁₀N₃F₃ + NH₃ + 3 H₂O", "free_energy_at_25_C_kJ_per_mol": {"ωB97M-V": -74.8, "PBE0-D3(BJ)": -65.2, "r²SCAN-D4": -78.7, "LC-ωPBE-D3(BJ)": -68.9, "ωB97M-V in C-PCM": -66.1}, "energy_without_thermal_terms_by_ωB97M-V_kJ_per_mol": -156.1, "centre": "Si2", "centre's_charge": 1.88, "centre's_neighbours": [{"atoms": "Si2–N5", "group": "NH(Si), which leaves", "length_ang": 1.803, "bond_order": 0.63, "charge": -1.18, "hydrogen_bonds_accepted": 1}, {"atoms": "Si2–N1", "group": "NH₃", "length_ang": 1.932, "bond_order": 0.47, "charge": -0.75, "hydrogen_bonds_accepted": 0, "angle_from_the_leaving_atom": 95}, {"atoms": "Si2–N3", "group": "NH₃", "length_ang": 1.953, "bond_order": 0.45, "charge": -0.75, "hydrogen_bonds_accepted": 0, "angle_from_the_leaving_atom": 93}, {"atoms": "Si2–F4", "group": "F", "length_ang": 1.716, "bond_order": 0.5, "charge": -0.63, "hydrogen_bonds_accepted": 1, "angle_from_the_leaving_atom": 179}, {"atoms": "Si2–F7", "group": "F", "length_ang": 1.705, "bond_order": 0.49, "charge": -0.64, "hydrogen_bonds_accepted": 0, "angle_from_the_leaving_atom": 91}, {"atoms": "Si2–F8", "group": "F", "length_ang": 1.712, "bond_order": 0.49, "charge": -0.62, "hydrogen_bonds_accepted": 1, "angle_from_the_leaving_atom": 91}]}, {"point": "saddle 8", "what": "Between the two ends of its descents, H15 moves from O12 to N5 and H31 moves from N1 to O12.", "unstable_mode_per_cm": "922i", "that_mode_mostly_changes": ["O12–H31", "N1–H31"], "free_energy_at_25_C_kJ_per_mol": {"ωB97M-V": -27.4, "PBE0-D3(BJ)": -25.1, "r²SCAN-D4": -39.8, "LC-ωPBE-D3(BJ)": -28.4, "ωB97M-V in C-PCM": -15.6}, "energy_without_thermal_terms_by_ωB97M-V_kJ_per_mol": -91.1, "centre": "Si2", "centre's_charge": 1.88, "centre's_neighbours": [{"atoms": "Si2–N5", "group": "NH₂(Si), which leaves", "length_ang": 1.948, "bond_order": 0.47, "charge": -0.96, "hydrogen_bonds_accepted": 0}, {"atoms": "Si2–N1", "group": "NH₃", "length_ang": 1.85, "bond_order": 0.58, "charge": -0.86, "hydrogen_bonds_accepted": 0, "angle_from_the_leaving_atom": 91}, {"atoms": "Si2–N3", "group": "NH₃", "length_ang": 1.939, "bond_order": 0.47, "charge": -0.76, "hydrogen_bonds_accepted": 0, "angle_from_the_leaving_atom": 88}, {"atoms": "Si2–F4", "group": "F", "length_ang": 1.71, "bond_order": 0.5, "charge": -0.61, "hydrogen_bonds_accepted": 1, "angle_from_the_leaving_atom": 176}, {"atoms": "Si2–F7", "group": "F", "length_ang": 1.699, "bond_order": 0.5, "charge": -0.63, "hydrogen_bonds_accepted": 0, "angle_from_the_leaving_atom": 89}, {"atoms": "Si2–F8", "group": "F", "length_ang": 1.692, "bond_order": 0.5, "charge": -0.64, "hydrogen_bonds_accepted": 0, "angle_from_the_leaving_atom": 89}], "other_changing_bonds": [{"atoms": "N1–H31", "length_ang": 1.237, "bond_order": 0.49}, {"atoms": "O12–H31", "length_ang": 1.282, "bond_order": 0.38}], "other_imaginary_modes_counted_as_real_per_cm": ["49i"]}, {"point": "intermediate 7", "what": "an adduct", "molecules": "Si₂H₁₀N₃F₃ + NH₃ + 3 H₂O", "free_energy_at_25_C_kJ_per_mol": {"ωB97M-V": -38.2, "PBE0-D3(BJ)": -29.9, "r²SCAN-D4": -42.3, "LC-ωPBE-D3(BJ)": -33.0, "ωB97M-V in C-PCM": -32.4}, "energy_without_thermal_terms_by_ωB97M-V_kJ_per_mol": -121.3, "centre": "Si2", "centre's_charge": 1.87, "centre's_neighbours": [{"atoms": "Si2–N5", "group": "NH₂(Si), which leaves", "length_ang": 1.992, "bond_order": 0.42, "charge": -0.93, "hydrogen_bonds_accepted": 0}, {"atoms": "Si2–N1", "group": "NH₂", "length_ang": 1.802, "bond_order": 0.66, "charge": -0.99, "hydrogen_bonds_accepted": 1, "angle_from_the_leaving_atom": 91}, {"atoms": "Si2–N3", "group": "NH₃", "length_ang": 1.961, "bond_order": 0.46, "charge": -0.76, "hydrogen_bonds_accepted": 0, "angle_from_the_leaving_atom": 87}, {"atoms": "Si2–F4", "group": "F", "length_ang": 1.7, "bond_order": 0.52, "charge": -0.65, "hydrogen_bonds_accepted": 0, "angle_from_the_leaving_atom": 173}, {"atoms": "Si2–F7", "group": "F", "length_ang": 1.706, "bond_order": 0.49, "charge": -0.64, "hydrogen_bonds_accepted": 0, "angle_from_the_leaving_atom": 87}, {"atoms": "Si2–F8", "group": "F", "length_ang": 1.713, "bond_order": 0.48, "charge": -0.62, "hydrogen_bonds_accepted": 1, "angle_from_the_leaving_atom": 88}]}, {"point": "saddle 9", "what": "Between the two ends of its descents, Si2–N5 breaks.", "unstable_mode_per_cm": "93i", "that_mode_mostly_changes": ["Si2–N5"], "free_energy_at_25_C_kJ_per_mol": {"ωB97M-V": -17.4, "PBE0-D3(BJ)": -7.6, "r²SCAN-D4": -19.1, "LC-ωPBE-D3(BJ)": -8.9, "ωB97M-V in C-PCM": -4.6}, "energy_without_thermal_terms_by_ωB97M-V_kJ_per_mol": -89.2, "centre": "Si2", "centre's_charge": 1.95, "centre's_neighbours": [{"atoms": "Si2–N5", "group": "NH₂(Si), which leaves", "length_ang": 2.969, "bond_order": 0.07, "charge": -1.01, "hydrogen_bonds_accepted": 0}, {"atoms": "Si2–N1", "group": "NH₃", "length_ang": 1.904, "bond_order": 0.49, "charge": -0.75, "hydrogen_bonds_accepted": 0, "angle_from_the_leaving_atom": 73}, {"atoms": "Si2–N3", "group": "NH₂", "length_ang": 1.728, "bond_order": 0.76, "charge": -1.02, "hydrogen_bonds_accepted": 1, "angle_from_the_leaving_atom": 177}, {"atoms": "Si2–F4", "group": "F", "length_ang": 1.685, "bond_order": 0.52, "charge": -0.61, "hydrogen_bonds_accepted": 1, "angle_from_the_leaving_atom": 80}, {"atoms": "Si2–F7", "group": "F", "length_ang": 1.655, "bond_order": 0.59, "charge": -0.6, "hydrogen_bonds_accepted": 0, "angle_from_the_leaving_atom": 72}, {"atoms": "Si2–F8", "group": "F", "length_ang": 1.672, "bond_order": 0.54, "charge": -0.62, "hydrogen_bonds_accepted": 0, "angle_from_the_leaving_atom": 82}]}, "the products' complex"]}, "net_reaction": {"about": "That bond's reaction with the neutral reagent, between separate molecules in the continuum with no explicit water, each at 1 mol/L but for water, which is pure. Against eight measured equilibria, ωB97M-V's net reactions are 28 kJ/mol (109%) too favourable for the four in which HF replaces a borate's OH, and 6 (47%) off on average for the rest. Against the NBS tables (Wagman et al., J. Phys. Chem. Ref. Data 11, Suppl. 2, 1982), ωB97M-V in SMD hydrates a lone HF 14 kJ/mol (43%) too weakly, and a water 4 kJ/mol (16%) too strongly, which by itself makes the side with HF too high.", "smiles": "F + N[Si](N)(F)N[SiH3] >> N[SiH3] + N[Si](N)(F)F", "free_energy_at_25_C_kJ_per_mol": {"ωB97M-V": -77.1, "PBE0-D3(BJ)": -72.6, "r²SCAN-D4": -81.5, "LC-ωPBE-D3(BJ)": -72.2, "CCSD(T)": -76.4, "ωB97M-V in C-PCM": -78.3}, "energy_without_thermal_terms_by_ωB97M-V_kJ_per_mol": -70.9}, "other_saddles_or_held_points": {"about": "These are the structures' own B3LYP-D4 energies, with no thermal terms, above the reactants' complex. None is on the paths above.", "list": [{"between": ["intermediate 5", "an adduct"], "is_a_saddle": true, "energy_kJ_per_mol": -31.8, "changing_bonds_ang": ["N–H 1.24", "O–H 1.27"]}, {"between": ["intermediate 5", "an adduct"], "is_a_saddle": true, "energy_kJ_per_mol": -18.8, "changing_bonds_ang": ["N–H 1.33", "O–H 1.19"]}, {"between": ["the products' complex", "an adduct"], "is_a_saddle": true, "energy_kJ_per_mol": -18.7, "changing_bonds_ang": ["Si–N 2.67"]}, {"between": ["the products' complex", "an adduct"], "is_a_saddle": true, "energy_kJ_per_mol": -8.8, "changing_bonds_ang": ["Si–N 2.58"]}, {"between": ["intermediate 6", "an adduct"], "is_a_saddle": true, "energy_kJ_per_mol": -8.7, "changing_bonds_ang": ["N–H 1.11", "O–H 1.51"]}, {"between": ["an adduct", "an adduct"], "is_a_saddle": true, "energy_kJ_per_mol": -7.0, "changing_bonds_ang": ["N–H 1.39", "O–H 1.14"]}, {"between": ["intermediate 7", "an adduct"], "is_a_saddle": true, "energy_kJ_per_mol": -1.8, "changing_bonds_ang": ["N–H 1.24", "O–H 1.27"]}, {"between": ["intermediate 4", "intermediate 2"], "is_a_saddle": true, "energy_kJ_per_mol": 2.1, "changing_bonds_ang": ["Si–O 2.92"]}, {"between": ["intermediate 3", "an adduct"], "is_a_saddle": true, "energy_kJ_per_mol": 16.9, "changing_bonds_ang": ["N–H 1.14", "O–H 1.44"]}, {"between": ["an adduct", "an adduct"], "is_a_saddle": true, "energy_kJ_per_mol": 18.8, "changing_bonds_ang": ["N–H 1.33", "F–H 1.39", "O–H 1.19", "O–H 1.05"]}, {"between": ["the products' complex", "an adduct"], "is_a_saddle": true, "energy_kJ_per_mol": 19.5, "changing_bonds_ang": ["Si–N 3.16"]}, {"between": ["intermediate 1", "an adduct"], "is_a_saddle": true, "energy_kJ_per_mol": 20.8, "changing_bonds_ang": ["N–H 1.29", "F–H 1.26", "O–H 1.11", "O–H 1.05", "O–H 1.23", "O–H 1.45"]}, {"between": ["an adduct", "an adduct"], "is_a_saddle": true, "energy_kJ_per_mol": 21.0, "changing_bonds_ang": ["N–H 1.22", "O–H 1.31"]}, {"between": ["the reactants' complex", "an adduct"], "is_a_saddle": true, "energy_kJ_per_mol": 39.2, "changing_bonds_ang": ["Si–F 2.45"]}, {"between": ["intermediate 6", "intermediate 1"], "is_a_saddle": true, "energy_kJ_per_mol": 43.2, "changing_bonds_ang": ["Si–F 2.66", "F–H 1.58"]}, {"between": ["intermediate 5", "intermediate 3"], "is_a_saddle": true, "energy_kJ_per_mol": 56.5, "changing_bonds_ang": ["N–H 1.11", "F–H 0.95", "O–H 2.10", "O–H 1.53"]}]}, "starts_in_the_search": 29011, "doubts": ["Some of these results are doubtful; see the notes after them."], "series": ["Si–NHSiH₃, with NH₂ or F on the centre, in which what changes is the number of F groups on the centre", "Si(NH₂)₂F–NHSiH₃ with each etchant"], "structures_ang": {"the separate cluster": ["N 1.978 -0.869 -0.623", "Si 0.960 0.347 0.002", "N 0.680 -0.005 1.632", "F 1.819 1.703 -0.305", "N -0.572 0.676 -0.695", "Si -2.114 -0.007 -0.296", "H 1.685 -1.843 -0.571", "H 2.507 -0.700 -1.476", "H 1.382 -0.459 2.212", "H -0.009 0.494 2.191", "H -0.570 1.290 -1.511", "H -3.070 0.368 -1.366", "H -2.635 0.493 1.004", "H -2.042 -1.488 -0.196"], "the reactants' complex": ["N -2.297 1.984 1.115", "Si -1.931 0.364 0.886", "N -0.649 -0.295 1.974", "F -3.213 -0.462 1.422", "N -1.447 0.003 -0.679", "Si -2.062 0.644 -2.178", "F 0.639 -1.869 -1.137", "F 1.584 0.998 1.573", "N 2.700 -1.077 0.362", "O 1.495 0.216 -2.629", "O 1.291 2.262 -0.692", "O -0.276 -2.947 1.048", "H -1.719 2.724 0.724", "H -2.889 2.315 1.874", "H -0.908 -0.236 2.966", "H -0.457 -1.306 1.765", "H -0.692 -0.698 -0.798", "H -1.375 1.890 -2.598", "H -1.884 -0.381 -3.232", "H -3.503 0.952 -2.013", "H 0.273 0.238 1.853", "H 3.501 -0.808 -0.216", "H 2.999 -1.799 1.025", "H 1.925 -1.448 -0.251", "H 2.334 -0.233 0.886", "H 1.430 0.940 -1.967", "H 1.175 -0.581 -2.149", "H 2.018 2.899 -0.760", "H 1.415 1.820 0.192", "H 0.429 -3.469 1.458", "H 0.093 -2.641 0.175"], "saddle 1": ["N -1.138 -2.238 0.887", "Si 0.319 -1.435 0.663", "N 0.640 -0.097 1.868", "F 1.389 -2.490 1.321", "N 0.975 -1.092 -0.859", "Si 0.214 -0.910 -2.401", "F 2.229 1.747 0.827", "F -1.304 0.268 -0.041", "N 0.130 2.479 -0.584", "O -3.591 -0.369 -1.195", "O 3.721 0.109 -0.554", "O -1.982 1.272 2.274", "H -2.033 -1.883 0.570", "H -1.158 -3.212 1.178", "H 1.308 0.642 1.491", "H -0.224 0.399 2.154", "H 1.984 -0.884 -0.842", "H -1.066 -1.654 -2.419", "H -0.050 0.501 -2.785", "H 1.119 -1.474 -3.436", "H -2.720 -0.130 -0.790", "H 1.031 2.274 -0.061", "H -0.305 3.330 -0.215", "H -0.513 1.659 -0.449", "H 1.062 -0.471 2.726", "H 0.320 2.610 -1.582", "H -3.365 -1.000 -1.894", "H 4.337 -0.316 0.060", "H 3.206 0.758 -0.002", "H -1.919 0.905 1.357", "H -2.617 0.702 2.732"], "intermediate 1": ["N -1.099 -0.062 -1.627", "Si -0.864 0.982 -0.268", "N 0.548 0.604 0.903", "F 0.293 1.914 -1.166", "N -1.742 2.396 0.161", "Si -1.423 4.030 -0.305", "F -1.843 -0.048 0.718", "F 2.379 -1.251 0.093", "N -0.881 -2.756 1.012", "O 0.527 -2.402 -1.409", "O 1.610 -2.403 2.316", "O 2.776 0.611 -1.808", "H -1.962 -0.602 -1.659", "H 1.297 -2.052 -0.893", "H 1.115 1.442 1.071", "H 1.219 -0.125 0.550", "H 2.000 -2.013 1.488", "H -2.483 4.873 0.308", "H -0.107 4.524 0.175", "H -1.466 4.236 -1.776", "H -0.879 0.310 -2.549", "H -2.556 2.254 0.757", "H -0.479 -2.811 0.046", "H -0.069 -2.705 1.667", "H -1.436 -1.888 1.077", "H -0.006 -1.585 -1.583", "H -1.467 -3.570 1.219", "H 0.219 0.276 1.817", "H 2.121 -3.208 2.490", "H 2.699 -0.099 -1.128", "H 1.958 1.128 -1.697"], "saddle 2": ["N -0.254 0.652 0.780", "Si 0.967 0.102 -0.406", "N 1.683 -1.575 -0.105", "F -0.295 -0.688 -1.283", "N 1.384 1.032 -1.777", "Si 0.616 1.049 -3.331", "F 0.775 -2.369 2.217", "F 2.236 0.745 0.547", "N -1.899 2.326 -0.350", "O -2.867 -1.402 -0.351", "O 2.119 -0.349 3.279", "O -1.737 -1.810 2.165", "H -1.061 1.491 0.232", "H 0.148 1.096 1.608", "H 2.706 -1.558 -0.028", "H 1.435 -2.253 -0.832", "H 1.603 -1.124 2.941", "H 1.329 2.062 -4.151", "H 0.697 -0.258 -4.032", "H -0.816 1.434 -3.256", "H -0.871 -0.099 1.114", "H -2.544 -1.555 0.564", "H -2.241 1.939 -1.234", "H -2.710 2.517 0.244", "H 2.175 1.666 -1.666", "H 2.315 0.161 2.476", "H -2.058 -1.144 -0.827", "H 1.319 -1.965 0.826", "H -1.445 3.221 -0.558", "H -0.763 -2.038 2.228", "H -1.944 -1.305 2.965"], "intermediate 2": ["N -0.576 -1.220 -2.163", "Si 0.269 0.230 -1.376", "N -0.578 0.936 0.080", "F -0.647 1.224 -2.392", "N 1.774 0.812 -1.921", "Si 3.363 0.316 -1.426", "F 1.019 -0.888 -0.313", "F -2.409 -0.686 1.305", "N 1.311 1.389 2.131", "O -3.084 -1.608 -1.015", "O -0.354 -2.315 1.746", "O -2.284 1.000 3.332", "H -0.713 -1.083 -3.171", "H -0.066 -2.100 -2.034", "H -1.291 0.292 0.507", "H -1.069 1.809 -0.135", "H -2.913 -1.249 -0.099", "H 3.607 0.548 0.019", "H 4.326 1.135 -2.205", "H 3.626 -1.117 -1.710", "H 0.121 1.137 0.867", "H 1.739 1.541 -2.632", "H 2.236 1.532 1.719", "H 1.382 0.558 2.722", "H 1.141 2.181 2.756", "H -1.544 -1.372 -1.760", "H -3.758 -1.027 -1.397", "H 0.262 -1.950 1.087", "H -1.156 -1.748 1.635", "H -2.344 0.359 2.578", "H -1.389 1.364 3.266"], "saddle 3": ["N -0.098 -1.210 -2.750", "Si 0.036 0.116 -1.396", "N -0.649 0.844 0.170", "F -1.094 0.982 -2.264", "N 1.471 0.975 -1.767", "Si 3.110 0.551 -1.410", "F 0.703 -1.105 -0.449", "F -2.399 -0.884 1.547", "N 1.375 1.255 2.143", "O -2.264 -1.432 -0.977", "O -0.143 -2.141 2.125", "O -2.469 1.018 3.351", "H -0.252 -0.805 -3.679", "H 0.743 -1.795 -2.802", "H -1.340 0.240 0.658", "H -1.112 1.741 0.000", "H -3.011 -1.001 -1.418", "H 3.463 -0.793 -1.939", "H 3.396 0.534 0.047", "H 3.982 1.563 -2.055", "H 0.124 1.015 0.880", "H 1.351 1.813 -2.335", "H 2.013 2.029 1.949", "H 1.954 0.416 2.232", "H 0.968 1.430 3.065", "H -0.890 -1.832 -2.548", "H -2.434 -1.308 -0.005", "H 0.357 -1.912 1.324", "H -1.015 -1.698 1.972", "H -2.491 0.287 2.680", "H -3.385 1.107 3.652"], "intermediate 3": ["N 0.773 -1.129 -1.958", "Si 0.354 0.326 -0.723", "N -0.244 1.637 0.581", "F -0.531 1.098 -1.939", "N 1.855 1.193 -1.119", "Si 3.384 1.052 -0.365", "F 1.135 -0.539 0.519", "F -1.555 -1.828 1.797", "N -3.485 0.394 -0.934", "O -1.174 -0.599 -0.332", "O 0.723 -3.137 1.584", "O -0.972 0.325 3.139", "H 1.669 -1.568 -1.729", "H 0.068 -1.872 -1.966", "H -0.463 1.219 1.504", "H -1.091 2.122 0.269", "H -1.289 -1.109 0.550", "H 3.377 1.410 1.083", "H 4.332 1.977 -1.045", "H 3.966 -0.319 -0.443", "H 0.466 2.357 0.733", "H 1.793 1.864 -1.881", "H -3.695 0.307 -1.932", "H -3.536 1.390 -0.706", "H -4.245 -0.067 -0.428", "H 0.856 -0.782 -2.918", "H -2.116 -0.180 -0.595", "H 1.199 -2.403 1.161", "H -0.174 -2.739 1.721", "H -0.190 0.140 3.679", "H -1.190 -0.540 2.694"], "saddle 4": ["N 1.307 -0.223 0.363", "Si -0.398 -0.824 -0.365", "N -2.185 -1.267 -1.035", "F -0.693 -1.760 1.019", "N 0.336 -2.197 -1.235", "Si 0.984 -2.213 -2.817", "F -0.476 1.057 2.860", "F -0.174 0.194 -1.713", "N -1.172 2.840 -0.600", "O 1.313 -0.768 3.373", "O -1.178 0.572 0.480", "O 1.268 2.638 1.691", "H 1.372 0.795 0.490", "H 2.083 -0.509 -0.238", "H -2.444 -2.223 -0.776", "H -2.223 -1.220 -2.057", "H 0.382 -3.077 -0.725", "H 2.123 -1.268 -3.009", "H 1.494 -3.582 -3.106", "H -0.006 -1.877 -3.881", "H -2.918 -0.649 -0.677", "H -0.945 0.709 1.455", "H -1.459 3.573 0.054", "H -1.808 2.876 -1.401", "H 0.622 -0.060 3.245", "H 2.040 -0.328 3.837", "H -0.238 3.081 -0.940", "H -1.168 1.608 -0.026", "H 1.479 -0.626 1.296", "H 2.066 2.647 2.239", "H 0.618 2.083 2.199"], "intermediate 4": ["N 0.980 -1.116 -0.418", "Si 1.004 0.048 1.141", "N 1.242 1.084 2.806", "F 1.635 -1.292 2.027", "N 0.396 1.482 0.227", "Si 1.390 2.799 -0.274", "F 2.618 0.467 0.717", "F -1.441 -1.570 -2.014", "N -2.789 -0.487 -0.038", "O -0.614 -0.386 1.624", "O -0.339 -3.901 -2.383", "O -0.730 0.959 -2.450", "H 1.592 -0.751 -1.153", "H 1.331 -2.050 -0.189", "H 1.285 0.476 3.629", "H 0.472 1.740 2.958", "H -0.638 -1.162 2.199", "H 2.237 3.396 0.799", "H 0.499 3.884 -0.770", "H 2.298 2.419 -1.386", "H 2.106 1.634 2.801", "H -0.543 1.768 0.508", "H -3.562 -1.034 0.351", "H -2.370 -0.972 -0.883", "H -3.136 0.439 -0.304", "H 0.053 -1.246 -0.854", "H -2.013 -0.391 0.670", "H -0.817 -4.340 -3.101", "H -0.791 -3.020 -2.274", "H -0.343 1.113 -1.557", "H -1.009 0.013 -2.410"], "saddle 5": ["N -0.637 -2.234 -1.148", "Si -0.678 -1.426 0.624", "N -0.568 -0.819 2.467", "F 1.014 -1.658 0.684", "N -0.389 0.296 -0.063", "Si -1.643 1.112 -0.996", "F -0.926 -3.006 1.243", "F 2.092 0.728 -1.555", "N 2.703 2.122 0.560", "O -2.376 -1.117 0.553", "O 0.867 -0.784 -3.210", "O 0.334 1.796 1.835", "H -0.128 -1.694 -1.873", "H -1.583 -2.390 -1.505", "H -1.470 -0.903 2.942", "H -0.272 0.174 2.528", "H 0.494 0.318 -0.604", "H -2.680 1.667 -0.099", "H -2.259 0.249 -2.030", "H -0.983 2.249 -1.692", "H 0.106 -1.373 3.002", "H -0.248 2.566 1.905", "H 1.804 2.093 1.136", "H 2.946 3.091 0.334", "H -0.188 -3.153 -1.105", "H 2.531 1.565 -0.334", "H -2.924 -1.871 0.808", "H 0.303 -0.214 -3.753", "H 1.367 -0.160 -2.603", "H -0.082 1.070 0.857", "H 3.474 1.708 1.092"], "intermediate 5": ["N 1.756 -1.059 -0.423", "Si -0.021 -0.650 -1.037", "N -1.826 -0.373 -1.730", "F -0.249 -2.324 -1.320", "N -0.755 -0.980 0.744", "Si -1.577 -2.540 1.091", "F 0.566 -0.464 -2.611", "F 1.437 -0.917 2.278", "N 1.234 2.784 -2.372", "O 0.121 0.987 -0.616", "O 0.994 1.264 3.547", "O -0.676 2.393 1.583", "H 2.072 -1.985 -0.723", "H 1.834 -1.020 0.618", "H -2.482 0.029 -1.054", "H -2.257 -1.230 -2.092", "H 1.183 0.390 3.089", "H -0.567 -3.613 1.104", "H -2.182 -2.404 2.437", "H -2.642 -2.768 0.095", "H 2.425 -0.381 -0.798", "H 2.193 2.535 -2.626", "H 1.270 3.734 -1.995", "H 0.534 1.605 -1.291", "H 0.048 -0.899 1.427", "H -0.118 2.029 2.306", "H -1.364 -0.192 0.994", "H 0.520 1.029 4.358", "H -1.789 0.288 -2.512", "H -0.390 1.893 0.780", "H 0.708 2.837 -3.248"], "saddle 6": ["N -1.097 -0.653 0.030", "Si -0.133 0.926 -0.320", "N 1.301 0.217 0.734", "F -1.245 1.203 -1.535", "N 0.989 -1.554 -1.984", "Si 2.392 -1.005 -2.843", "F 1.051 1.535 -1.290", "F 0.008 -1.634 2.299", "N -2.808 3.406 0.479", "O -0.606 1.979 0.829", "O 1.282 -3.242 0.624", "O -1.046 0.614 3.353", "H -0.996 -1.331 -0.731", "H -0.813 -1.134 0.916", "H 1.981 -0.310 0.180", "H 0.985 -0.416 1.498", "H 0.220 -1.887 -2.569", "H 1.978 0.029 -3.820", "H 3.336 -0.435 -1.850", "H 3.121 -2.068 -3.593", "H 1.822 0.990 1.163", "H 1.144 -2.233 -1.228", "H -2.746 4.024 -0.335", "H -1.464 2.534 0.674", "H -3.023 4.001 1.283", "H -2.097 -0.433 0.095", "H -3.623 2.807 0.329", "H 0.792 -2.713 1.303", "H 0.905 -4.132 0.677", "H -0.924 1.177 2.563", "H -0.684 -0.259 3.070"], "the products' complex": ["N -2.157 2.615 -0.585", "Si -0.464 1.608 -0.429", "N -1.291 0.205 -1.510", "F -0.022 2.345 -1.895", "N 2.592 0.917 1.971", "Si 1.922 -0.016 3.279", "F -1.205 0.922 0.964", "F 0.141 2.895 0.480", "N -0.115 -3.005 -2.733", "O 0.938 0.641 -0.325", "O 0.912 -2.107 -0.300", "O -1.231 -1.838 1.437", "H -2.993 2.055 -0.392", "H -2.165 3.382 0.094", "H -2.093 0.500 -2.075", "H -1.605 -0.588 -0.940", "H 0.553 -2.415 -1.180", "H 1.838 -1.425 2.830", "H 0.571 0.517 3.573", "H 2.718 0.023 4.538", "H -2.282 3.041 -1.508", "H 0.120 -2.389 -3.516", "H 0.228 -3.935 -2.984", "H -1.136 -3.068 -2.711", "H 2.647 1.927 2.122", "H 1.487 0.790 0.484", "H 3.497 0.601 1.616", "H 0.955 -1.122 -0.365", "H -0.601 -0.167 -2.168", "H -0.475 -2.043 0.836", "H -1.285 -0.865 1.392"], "saddle 7": ["N -1.077 0.417 -0.329", "Si 0.532 -0.516 -0.405", "N 1.816 -1.396 0.660", "F -0.336 -1.947 -0.386", "N 1.085 -0.573 -2.028", "Si 2.105 0.555 -2.847", "F -0.195 -0.481 2.150", "F 1.310 0.916 0.010", "N -1.669 1.572 -2.870", "O -2.695 -1.271 1.886", "O -0.880 2.035 2.336", "O 0.512 -1.501 4.476", "H -1.048 1.194 0.344", "H -1.865 -0.177 -0.051", "H 2.742 -0.960 0.610", "H 1.919 -2.387 0.420", "H -0.559 1.097 2.358", "H 2.272 0.075 -4.242", "H 1.531 1.925 -2.886", "H 3.450 0.663 -2.222", "H -1.311 0.838 -1.280", "H -1.758 -0.986 2.040", "H -1.581 0.881 -3.620", "H -2.595 1.994 -2.966", "H 0.765 -1.365 -2.584", "H -0.077 2.575 2.370", "H -3.231 -0.631 2.377", "H 1.493 -1.341 1.636", "H -0.988 2.308 -3.075", "H 0.229 -1.133 3.601", "H 0.106 -2.379 4.517"], "intermediate 6": ["N 0.470 -0.449 -1.215", "Si 0.002 -0.969 0.586", "N -0.660 -1.615 2.306", "F -1.438 -1.612 -0.089", "N 1.504 -0.296 1.322", "Si 2.939 -1.201 1.632", "F 0.770 -2.467 0.309", "F -0.830 0.501 0.864", "N -3.263 0.142 -1.773", "O -1.187 1.707 -2.512", "O 2.371 2.098 -0.154", "O -0.317 2.989 -0.252", "H 1.462 -0.219 -1.303", "H 0.291 -1.221 -1.864", "H -0.161 -2.455 2.612", "H -1.655 -1.858 2.272", "H 1.320 0.424 2.021", "H 3.904 -0.309 2.334", "H 2.761 -2.405 2.495", "H 3.572 -1.656 0.368", "H -0.548 -0.919 3.049", "H -3.752 -0.387 -2.498", "H -1.195 1.896 -3.461", "H -3.982 0.611 -1.217", "H -2.800 -0.537 -1.160", "H -0.055 0.360 -1.584", "H -2.021 1.162 -2.314", "H 1.490 2.520 -0.256", "H 2.155 1.258 0.313", "H -0.526 2.218 0.309", "H -0.621 2.688 -1.139"], "saddle 8": ["N -2.066 0.296 -0.793", "Si -0.818 0.742 0.498", "N 0.518 1.153 1.842", "F -1.997 0.881 1.728", "N 0.618 0.627 -0.815", "Si 1.144 2.112 -1.673", "F -0.945 2.402 0.160", "F -0.578 -0.895 0.856", "N 1.766 -2.802 0.185", "O 2.830 -0.414 0.891", "O -3.925 -1.046 2.182", "O -0.832 -1.018 -2.542", "H -2.811 -0.286 -0.404", "H -2.526 1.117 -1.193", "H 0.287 -0.066 -1.536", "H 0.203 0.840 2.764", "H 1.444 0.189 -0.370", "H 1.648 3.088 -0.688", "H 0.013 2.631 -2.463", "H 2.245 1.710 -2.580", "H 1.427 0.694 1.668", "H 0.694 2.159 1.921", "H 0.785 -2.560 0.344", "H 1.965 -3.647 0.724", "H 1.859 -3.050 -0.802", "H 2.551 -1.352 0.628", "H 3.689 -0.259 0.472", "H -3.221 -0.384 2.034", "H -3.477 -1.900 2.086", "H -0.947 -0.609 -3.412", "H -1.542 -0.351 -1.709"], "intermediate 7": ["N -2.348 0.760 -0.591", "Si -1.280 0.987 0.842", "N -0.065 1.173 2.370", "F -2.528 1.294 1.954", "N 0.344 0.660 -0.265", "Si 0.927 2.001 -1.308", "F -1.046 2.650 0.544", "F -1.283 -0.688 1.201", "N 2.132 -2.651 0.121", "O 2.316 -0.409 1.634", "O -0.931 -2.656 -0.771", "O -1.296 -0.618 -2.665", "H -3.144 0.161 -0.366", "H -2.745 1.644 -0.914", "H 0.139 -0.155 -0.852", "H 0.188 2.152 2.534", "H 1.127 0.337 0.334", "H 1.549 3.020 -0.442", "H -0.188 2.535 -2.109", "H 1.953 1.425 -2.210", "H -0.529 0.845 3.221", "H 0.815 0.639 2.286", "H 2.324 -3.532 0.603", "H 2.754 -2.623 -0.690", "H 1.173 -2.710 -0.241", "H 2.302 -1.268 1.091", "H 3.201 -0.033 1.512", "H -1.051 -2.051 -1.538", "H -1.092 -2.071 -0.007", "H -1.974 -0.761 -3.340", "H -1.743 -0.056 -1.939"], "saddle 9": ["N 0.485 -0.561 0.261", "Si -0.769 -1.166 -1.038", "N 0.222 -1.810 -2.300", "F -0.803 0.436 -1.558", "N -2.339 0.043 1.172", "Si -2.841 -1.182 2.298", "F -2.376 -1.287 -1.412", "F -0.900 -2.532 -0.083", "N 0.367 2.884 1.616", "O 3.445 1.223 -1.039", "O 2.979 -1.446 -1.810", "O 1.002 2.580 -1.050", "H -0.004 -0.061 1.010", "H 1.179 0.086 -0.128", "H 2.006 -1.600 -1.962", "H 0.163 -1.337 -3.202", "H -1.984 0.911 1.578", "H -1.640 -1.687 3.008", "H -3.803 -0.707 3.332", "H -3.486 -2.273 1.533", "H 0.155 -2.817 -2.452", "H 0.753 2.128 2.187", "H -0.646 2.869 1.760", "H -3.018 0.288 0.450", "H 0.706 3.760 2.021", "H 0.993 -1.336 0.697", "H 2.580 1.694 -1.062", "H 3.246 0.299 -1.307", "H 3.207 -2.028 -1.070", "H 0.353 1.930 -1.371", "H 0.769 2.700 -0.079"]}, "notes_on_the_results": {"doubts": ["Another path's highest level is nearly as low, and its barrier differs by over 10 kJ/mol. Which of the two is taken is uncertain."]}, "run_times": ["search by a learned potential (OrbMol-v2) plus a model of solvation, 3 runs (31 atoms): 1,064 to 1,297 s each on 32 vCPUs (AMD EPYC, Intel Xeon).", "convergence of saddles, with the descents to their ends, by B3LYP-D4 in C-PCM water, in PySCF, 47 runs (31 atoms): 73 to 3,000 s each on 8 vCPUs (AMD EPYC, Intel Xeon).", "relaxation of the lowest candidates by B3LYP-D4 in C-PCM water, in PySCF, 15 runs (31 atoms): 330 to 756 s each on 8 vCPUs (AMD EPYC, Intel Xeon).", "vibrations by B3LYP-D4 in C-PCM water, in PySCF, 18 runs (31 atoms): 510 to 1,250 s each on 32 vCPUs (AMD EPYC, Intel Xeon).", "def2-TZVPD single points in PySCF, in four functionals in SMD water, and in ωB97M-V also in C-PCM and a vacuum, 24 runs (31 atoms): 533 to 974 s each on 8 vCPUs (AMD EPYC, Intel Xeon).", "search by a learned potential (OrbMol-v2) plus a model of solvation, 2 runs (14 to 17 atoms): 185 to 483 s each on 16 vCPUs (AMD EPYC).", "relaxation of the lowest candidates by B3LYP-D4 in C-PCM water, in PySCF, 5 runs (2 to 17 atoms): 12 to 169 s each on 4 vCPUs (AMD EPYC, Intel Xeon).", "vibrations by B3LYP-D4 in C-PCM water, in PySCF, 2 runs (14 to 17 atoms): 147 to 161 s each on 16 vCPUs (AMD EPYC).", "search by a learned potential (OrbMol-v2) plus a model of solvation, 3 runs (2 to 9 atoms): 11 to 204 s each on 4 vCPUs (AMD EPYC).", "vibrations by B3LYP-D4 in C-PCM water, in PySCF, 3 runs (2 to 9 atoms): 7 to 103 s each on 4 vCPUs (AMD EPYC).", "def2-TZVPD single points in PySCF, in four functionals in SMD water, and in ωB97M-V also in C-PCM and a vacuum, 5 runs (2 to 17 atoms): 11 to 171 s each on 4 vCPUs (AMD EPYC)."]}